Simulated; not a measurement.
{"formula": "SrIr2In5", "space_group": "Immm", "property": "plasma frequency and Fermi velocity", "method": {"name": "r²SCAN", "program": "The DFT code and BoltzTraP2 26.3.1", "known_error": "In our tests on 28 metals, its plasma frequencies missed the measured ones by 13% in the median and were mostly too high, most of all in the magnets Fe and FeSn, at 1.7 and 2.6 times the measured."}, "notes": ["BoltzTraP2 interpolated the bands from 3749 irreducible k-points. The sums over the Fermi surface are at 300 K, without spin–orbit coupling. The plasma frequency is Drude's, unscreened. All electrons are taken to have one mean free path λ, which isn't calculated. Correlations that make electrons heavier are left out."], "structure": {"cell": {"a": 4.271, "b": 7.929, "c": 11.071}, "sites": [["Sr", "2a", 0, 0, 0], ["Ir", "4j", 0.5, 0, 0.2655], ["In", "2d", 0.5, 0, 0.5], ["In", "8l", 0, 0.2009, 0.3464]], "relaxed_in": "r²SCAN", "starting_structure": "a calculated one from the Alexandria database"}, "values": {"plasma_frequency_eV": 4.14, "rms_fermi_velocity_1e5_m_per_s": 5.76, "resistivity_times_mean_free_path_1e-16_ohm_m2": 17.3, "lowest_plasma_frequency_eV": 3.77, "highest_plasma_frequency_eV": 4.74, "resistivity_times_mean_free_path_along_best_axis_1e-16_ohm_m2": 13.7, "resistivity_times_mean_free_path_along_worst_axis_1e-16_ohm_m2": 20.8}, "ground_state": {"method": "r²SCAN", "program": "dft", "energy_above_hull_meV_per_atom": 23, "magnetic_order": "none"}, "notes_on_the_results": {"notes": ["The plasma frequency is 4.74 eV along a, 3.84 along c and 3.77 along b, with a root mean square of 4.14. On their own k-mesh, these sums have 0.46 states per eV and atom at the Fermi level.", "The resistivity times λ is 13.7 × 10⁻¹⁶ Ω m² along a, 19.0 along c and 20.8 along b, with a harmonic mean of 17.3."]}, "run_times": {"this_property": ["r²SCAN single point with band energies (8 atoms, 288 k-points, bands at 78 k-points): 23 s on 4 vCPUs (AMD EPYC).", "r²SCAN single point with band energies, 9 runs (8 atoms, 288 k-points): from 10 s (bands at 188 k-points) to 51 s (bands at 1,875 k-points) on 16 vCPUs (AMD EPYC), summing to 3.7 min.", "BoltzTraP2, band interpolation and Boltzmann transport, 4 runs (8 atoms): from 6 s (5 bands, 78 irreducible k-points) to 12 s (6 bands, 1,272 irreducible k-points) on 4 vCPUs (Intel Xeon), summing to 32 s.", "BoltzTraP2, band interpolation and Boltzmann transport (8 atoms, 6 bands, 3,749 irreducible k-points): 48 s on 32 vCPUs (Intel Xeon).", "Together these used 88 vCPU-minutes."]}}